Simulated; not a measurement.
{"formula": "CaY5N6", "space_group": "C2/m", "property": "relaxed structure and formation energy", "method": {"name": "r²SCAN", "program": "dft", "known_error": "On compounds other than oxides and halides in our tests, it missed measured formation enthalpies by 0.06 eV per atom and volumes by 1.6% on average. Its competing phases and elements may have used any of our builds. Put on one zero, their energies agreed within 0.13 meV per atom in nine of ten, but about one magnetic run in fifty ended in another state."}, "notes": ["A learned potential took the relaxation's first steps, and DFT finished it. No distortion of lower symmetry was looked for, except any that an order of spins or orbitals brings, so the crystal may be unstable against one.", "The hull is built from a list of measured and predicted phases of these elements, in the same method. Most of those were relaxed by a learned potential and then loosely by DFT, which in a few left the potential's cell as it was.", "In our tests the cohesive energies of 22 transition metals missed by 0.4 eV per atom on average, and a compound carries its elements' errors in proportion.", "The states at the Fermi level are averaged over about 0.1 eV.", "A label such as Y1 counts that element's sites, in the structure's order.", "The formation energy is relative to fcc Ca, hcp Y (ferromagnetic in r²SCAN, unlike the real metal; the moments lower that metal by about 40 meV per Y atom) and N₂ molecules.", "Our list of phases has no other structure of this formula, so none was compared."], "values": {"formation_energy_eV_per_atom": -1.724, "energy_above_hull_meV_per_atom": 52, "cohesive_energy_eV_per_atom": 6.01, "band_gap_eV": 0.0, "states_at_fermi_level_per_eV_per_atom": 0.52, "unenhanced_sommerfeld_coefficient_mJ_per_K2_per_mol_of_atoms": 1.22, "density_g_per_cm3": 5.33, "volume_Å3_per_atom": 14.75, "magnetic_order": "none", "dimensions_of_bonding": 3, "is_polar": false, "nearest_neighbours_Å": {"Y–N": 2.38, "Ca–N": 2.52}, "neighbours": {"Ca": "6 N (4 at 2.52 and 2 at 2.53 Å) [CaN₆ octahedron]", "Y1": "6 N (2 at 2.38 and 4 at 2.47 Å), 10 Y (8 at 3.47 and 2 at 3.48 Å) and 2 Ca at 3.47 Å [YN₆ octahedron, angles 87 to 93°]", "Y2": "6 N (4 at 2.44 and 2 at 2.45 Å), 3 Ca (1 at 3.46 and 2 at 3.47 Å) and 9 Y (8 at 3.47 and 1 at 3.48 Å) [YN₆ octahedron]", "Y3": "6 N (2 at 2.39, 2 at 2.45 and 2 at 2.47 Å), 10 Y (1 at 3.45, 6 at 3.47 and 3 at 3.48 Å) and 2 Ca at 3.46 Å [YN₆ octahedron]", "N1": "5 Y (1 at 2.38 and 4 at 2.45 Å) and 1 Ca at 2.53 Å", "N2": "5 Y (1 at 2.39, 2 at 2.44 and 2 at 2.47 Å) and 1 Ca at 2.52 Å"}, "lowest_mixture_of_other_formulas": [{"formula": "YN", "space_group": "Fm-3m", "share_of_atoms": 0.833, "formation_energy_eV_per_atom": -1.959, "structure_is_from": "the Materials Project"}, {"formula": "CaN", "space_group": "C2/m", "share_of_atoms": 0.167, "formation_energy_eV_per_atom": -0.856, "structure_is_by_analogy": true}], "energy_above_that_mixture_meV_per_atom": 52}, "structure": {"cell": {"a": 6.012, "b": 10.405, "c": 6.005, "beta": 109.53}, "sites": [["Ca", "2a", 0, 0, 0], ["Y", "2d", 0, 0.5, 0.5], ["Y", "4g", 0, 0.333, 0], ["Y", "4h", 0, 0.1658, 0.5], ["N", "4i", 0.2585, 0, 0.7433], ["N", "8j", 0.243, 0.3278, 0.7457]], "relaxed_in": "r²SCAN", "before_relaxation": {"source": "a calculated one from the Alexandria database", "space_group": "C2/m", "cell": {"a": 6.038, "b": 10.46, "c": 6.036, "beta": 109.51}, "sites": [["Ca", "2a", 0, 0, 0], ["Y", "2d", 0, 0.5, 0.5], ["Y", "4g", 0, 0.333, 0], ["Y", "4h", 0, 0.1659, 0.5], ["N", "4i", 0.2583, 0, 0.7433], ["N", "8j", 0.2432, 0.328, 0.746]]}}, "notes_on_the_results": {"notes": ["Through its 6 N, Ca shares edges with 12 Y, and corners with 6 Y. Through their 6 N, Y1 and Y3 each share edges with 2 Ca and 10 Y, and corners with 2 Ca and 4 Y (Y–N–Y 176 to 177°). Through its 6 N, Y2 shares edges with 3 Ca and 9 Y, and corners with 6 Y (Y–N–Y 176 to 177°).", "No lower state came from starting with parallel spins. The first, coarse run had moments, which died in the relaxation.", "Its Fermi level lies about 0.5 eV below a gap of about 1.0 eV, with 1 hole between them for every 12 atoms."]}, "run_times": {"relaxation_and_ground_state": ["The learned potential PET-MAD, first guess at the structure, which DFT may not use (12 atoms): 15 s on 4 vCPUs (Intel Xeon).", "r²SCAN single point, 2 runs (12 atoms): 7 s (60 k-points, spin-polarised) and 30 s (192 k-points, light settings) on 4 vCPUs.", "r²SCAN single point, 3 runs (12 atoms): from 11 s (192 k-points, spin-polarised, light settings) to 14 s (8×8×8 k-mesh) on 16 vCPUs (Intel Xeon), summing to 36 s.", "r²SCAN relaxation, 2 runs (12 atoms, 6×6×6 k-mesh, spin-polarised, 4 steps): 20 to 34 s each on 16 vCPUs (Intel Xeon).", "r²SCAN single point with band energies (12 atoms, 294 k-points, bands at 402 k-points): 15 s on 16 vCPUs (Intel Xeon).", "Together these used 31 vCPU-minutes."]}}